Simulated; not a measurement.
{"formula": "AgIn2GaSn", "space_group": "P4/nmm", "property": "relaxed structure and formation energy", "method": {"name": "r²SCAN", "program": "dft", "known_error": "On alloys and other crystals with few anions or none in our tests, it missed measured formation enthalpies by 0.05 eV per atom and volumes by 1.5% on average. Its competing phases and elements may have used any of our builds. Put on one zero, their energies agreed within 0.13 meV per atom in nine of ten, but about one magnetic run in fifty ended in another state."}, "notes": ["DFT took every step of the relaxation. No distortion of lower symmetry was looked for, except any that an order of spins or orbitals brings, so the crystal may be unstable against one.", "The values with spin–orbit coupling rest on a further run, with no atom moved. All the others leave it out.", "The hull is built from a list of measured and predicted phases of these elements, in the same method. Most of those were relaxed by a learned potential and then loosely by DFT, which in a few left the potential's cell as it was.", "In our tests the cohesive energies of 22 transition metals missed by 0.4 eV per atom on average, and a compound carries its elements' errors in proportion.", "The states at the Fermi level are averaged over about 0.1 eV.", "A label such as In1 counts that element's sites, in the structure's order.", "Our list of phases has no other structure of this formula, so none was compared.", "r²SCAN puts grey tin, the reference for Sn, about 0.1 eV per atom too far below white tin, the metal (against the real difference in Mehl et al., arXiv:2010.07168). So a metal's formation energy can be about 0.1 eV too high for each Sn atom, as our fit to measured intermetallics also finds, with a wide scatter. That changes its energy above the hull only where elemental Sn is a competing phase."], "caution": "Some of these results are doubtful; see the notes after them.", "structure": {"origin_choice": 2, "cell": {"a": 3.934, "c": 14.995}, "sites": [["Ag", "2c", 0.25, 0.25, 0.4449], ["In", "2c", 0.25, 0.25, 0.2508], ["In", "2c", 0.25, 0.25, 0.6312], ["Ga", "2a", 0.75, 0.25, 0], ["Sn", "2c", 0.25, 0.25, 0.8459]], "relaxed_in": "r²SCAN", "before_relaxation": {"source": "a calculated one from the Alexandria database", "space_group": "P4/nmm", "origin_choice": 2, "cell": {"a": 3.888, "c": 15.76}, "sites": [["Ag", "2c", 0.25, 0.25, 0.4501], ["In", "2c", 0.25, 0.25, 0.2547], ["In", "2c", 0.25, 0.25, 0.6324], ["Ga", "2a", 0.75, 0.25, 0], ["Sn", "2c", 0.25, 0.25, 0.8484]]}}, "values": {"formation_energy_eV_per_atom": 0.098, "energy_above_hull_meV_per_atom": 137, "cohesive_energy_eV_per_atom": 2.66, "band_gap_eV": 0.0, "states_at_fermi_level_per_eV_per_atom": 0.4, "unenhanced_sommerfeld_coefficient_mJ_per_K2_per_mol_of_atoms": 0.94, "density_g_per_cm3": 7.53, "volume_Å3_per_atom": 23.2, "magnetic_order": "none", "formation_energy_with_spin_orbit_eV_per_atom": 0.099, "band_gap_with_spin_orbit_eV": 0.0, "states_at_fermi_level_with_spin_orbit_per_eV_per_atom": 0.4, "dimensions_of_bonding": 3, "is_polar": false, "nearest_neighbours_Å": {"Ga–Ga": 2.78, "Ag–In": 2.79, "Ga–Sn": 3.03}, "neighbours": {"Ag": "6 In (1 at 2.79, 1 at 2.91 and 4 at 3.01 Å) and 4 Ag at 3.24 Å", "In1": "1 Ag at 2.91 Å, 4 Sn at 3.14 Å and 4 In at 3.30 Å", "In2": "5 Ag (1 at 2.79 and 4 at 3.01 Å), 1 Sn at 3.22 Å and 4 In at 3.30 Å", "Ga": "4 Ga at 2.78 Å and 4 Sn at 3.03 Å", "Sn": "4 Ga at 3.03 Å and 5 In (4 at 3.14 and 1 at 3.22 Å)"}, "shortest_distances_of_other_pairs_Å": {"Sn–Sn": 3.93}, "lowest_mixture_of_other_formulas": [{"formula": "AgIn2", "space_group": "Fm-3m", "share_of_atoms": 0.6, "formation_energy_eV_per_atom": -0.066, "structure_is_by_analogy": true}, {"formula": "Ga", "share_of_atoms": 0.2}, {"formula": "Sn", "share_of_atoms": 0.2}], "energy_above_that_mixture_meV_per_atom": 137}, "notes_on_the_results": {"notes": ["Started from a learned potential's guess instead, DFT relaxes the crystal into another form, which isn't clearly lower.", "The formation energy is relative to fcc Ag, tetragonal In, α-Ga and grey Sn.", "The AgIn₂ in the mixture lies 19 meV per atom below a measured form, which is in space group I4/mcm (COD 1509415).", "No moments survive from a start with parallel spins."]}, "run_times": {"relaxation_and_ground_state": ["The learned potential PET-MAD, first guess at the structure, which DFT may not use (10 atoms): 11 s on 4 vCPUs (AMD EPYC).", "r²SCAN single point, 11 runs (10 atoms): from 14 s (200 k-points, light settings) to 50 s (196 k-points, spin-polarised, light settings) on 4 vCPUs (Intel Xeon), summing to 4.8 min.", "r²SCAN single point, 2 runs (20 atoms, spin-polarised, light settings): 9 s (100 k-points) and 9 s (98 k-points) on 16 vCPUs (AMD EPYC).", "r²SCAN relaxation, 5 runs (10 atoms): from 5 s (196 k-points, 4 steps) to 12 s (196 k-points, 8 steps) on 16 vCPUs, summing to 43 s.", "r²SCAN relaxation (10 atoms, 64 k-points, 6 steps): 17 s on 4 vCPUs (Intel Xeon).", "r²SCAN single point with band energies (10 atoms, 196 k-points, bands at 111 k-points): 12 s on 16 vCPUs (Intel Xeon).", "r²SCAN single point with density of states (10 atoms, 98 k-points, 784-point k-mesh for the density of states): 29 s on 4 vCPUs (Intel Xeon).", "r²SCAN+SOC single point with density of states (10 atoms, 98 k-points, 784-point k-mesh for the density of states): 41 s on 16 vCPUs (Intel Xeon).", "Together these used 54 vCPU-minutes."]}}